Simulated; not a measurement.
{"material": "amorphous Nb₀.₉B₀.₁O₂.₄ on SiGe", "family": "amorphous insulators on silicon, germanium and other cubic channels", "design": {"channel": "SiGe", "host": "Nb", "guest": "B", "share": 0.1, "nitrogen": 0}, "what": "one periodic stack of amorphous Nb₀.₉B₀.₁O₂.₄ and SiGe(001), with two interfaces", "formula": "Nb31B3Ge44O98Si44", "method": "A stack is periodic, with two abrupt interfaces on SiGe(001), and has no native oxide, interlayer, hydrogen or fixed charge. The insulator has just enough extra anions to take the electrons of the faces' cut bonds. The channel is an unstrained, ordered cell of eight atoms, and not a random alloy. The insulator was melted and quenched between the faces by the learned potential PET-MAD, with every mass set to 25 u, under restraints that keep the channel whole, its back bonds free of anions, the anions apart and the film unpolarised. Then r²SCAN relaxed it for up to about eight steps at one k-point, with the channel's inner planes held, and lined up the two sides by the potentials at their atoms. The insulator's edges are medians over 6 cells of the glass alone, which PET-MAD quenched and r²SCAN relaxed. They are from PBE0 with 1/ε∞ of exact exchange, in one snapshot of PET-MAD's zero-point and 300 K vibrations. The channel's edges are HSE06's at r²SCAN's lattice, with the valence edge raised as spin–orbit coupling raises r²SCAN's. The code is our DFT code, but for the channel's lattice and spin–orbit shift and the glass's ε∞, which are VASP's.", "check_against_measurements": {"summary": "This method failed its check, against internal photoemission from one group on 12 channels and photoemission from seven groups on silicon. Between channels, a change in the insulator's conduction edge over the channel's valence edge was 0.68 eV off (root mean square), where 0.5 was allowed and predicting no change gives 0.70. A change of insulator was 0.69 eV off for electrons, against 0.64, and 0.87 for holes, against 0.92. Without silica, both were about twice as far off as predicting no change. Against internal photoemission, the conduction edges of insulators other than silica lay 0.5 eV too low on silicon, on average, and 0.5 eV too high on germanium. Barriers for holes were 0.7 eV too high on average, and Al₂O₃'s and HfO₂'s on silicon 0.9 to 2.3 eV too high. Nine of the alloy channels weren't compared, SiGe among them. The channel's gap, which the barrier for electrons subtracts, is unchecked, as are the density, the permittivity and the bonds.", "properties": {}}, "caveats": ["The potential feels no long-range field, and it sets where the ions near the interface end up, and so the interface's dipole. Melting eight pairs again in r²SCAN moved their mean barriers by up to 0.7 eV, and the standard errors leave that out.", "A stack has a gap if r²SCAN gives it over 0.3 eV at its one k-point. The others are averaged in, and the mean is unsound if they are the majority.", "By our own rule, a cell is partly crystallised if its cations' strongest Bragg peak is over half a perfect crystal's. Glassy ones have 0.15 to 0.4 of it, and some lie between.", "The hybrid's gaps of these glasses can miss those of real films by about 2 eV either way. Silica's is 9.9 eV against a measured 8.9 (Afanas'ev and Stesmans, 2000)."], "this_stack": {"electron_barrier_ev": 0.827, "hole_barrier_ev": 3.623, "r2scan_gap_at_one_k_point_ev": 0.667}, "mean_of_all_stacks": {"electron_barrier_ev": null, "hole_barrier_ev": null, "percent_with_a_gap": 40.0}, "partly_crystallised": false, "strongest_bragg_peak_of_the_cations": 0.219, "mean_atom_of_the_channel_faces": {"bonds_to_insulator_anions": 2.062, "bonds_to_insulator_cations": 0.0, "bonds_along_the_face": 0.0, "share_with_under_four_bonds": 0.062}, "largest_force_left_ev_angstrom": 0.346, "quench_ps": 13.8, "structure_from_learned_potential": {"lattice_angstrom": [[11.106, 0.0, 0.0], [0.0, 11.106, 0.0], [0.0, 0.0, 36.178]], "sites_fractional": [["Si", 0.0385, 0.0226, 0.3884], ["Ge", 0.2456, 0.2437, 0.3812], ["Si", 0.0206, 0.5248, 0.3804], ["Ge", 0.2342, 0.7452, 0.3858], ["Si", 0.5032, 0.0021, 0.3831], ["Ge", 0.7042, 0.2202, 0.3844], ["Si", 0.5437, 0.5027, 0.3866], ["Ge", 0.7365, 0.7271, 0.3778], ["Si", 0.1175, 0.3745, 0.3451], ["Ge", 0.3827, 0.1217, 0.3434], ["Si", 0.1222, 0.8803, 0.3454], ["Ge", 0.3873, 0.619, 0.3524], ["Si", 0.6196, 0.3688, 0.3421], ["Ge", 0.8779, 0.1194, 0.3521], ["Si", 0.6184, 0.8766, 0.3446], ["Ge", 0.8823, 0.6216, 0.3404], ["Si", 0.9958, 0.2456, 0.3089], ["Ge", 0.2471, 0.0004, 0.3066], ["Si", 0.0051, 0.7542, 0.3061], ["Ge", 0.2512, 0.5025, 0.3097], ["Si", 0.4994, 0.2489, 0.305], ["Ge", 0.7512, 0.0004, 0.3087], ["Si", 0.5001, 0.7453, 0.3086], ["Ge", 0.7472, 0.4966, 0.3055], ["Si", 0.1223, 0.125, 0.2686], ["Ge", 0.3778, 0.375, 0.2686], ["Si", 0.1223, 0.625, 0.2686], ["Ge", 0.3778, 0.875, 0.2686], ["Si", 0.6223, 0.125, 0.2686], ["Ge", 0.8778, 0.375, 0.2686], ["Si", 0.6223, 0.625, 0.2686], ["Ge", 0.8778, 0.875, 0.2686], ["Si", 0.0027, 0.0, 0.2302], ["Ge", 0.2472, 0.25, 0.2302], ["Si", 0.0027, 0.5, 0.2302], ["Ge", 0.2472, 0.75, 0.2302], ["Si", 0.5027, 0.0, 0.2302], ["Ge", 0.7472, 0.25, 0.2302], ["Si", 0.5027, 0.5, 0.2302], ["Ge", 0.7472, 0.75, 0.2302], ["Si", 0.1223, 0.375, 0.1919], ["Ge", 0.3778, 0.125, 0.1919], ["Si", 0.1223, 0.875, 0.1919], ["Ge", 0.3778, 0.625, 0.1919], ["Si", 0.6223, 0.375, 0.1919], ["Ge", 0.8778, 0.125, 0.1919], ["Si", 0.6223, 0.875, 0.1919], ["Ge", 0.8778, 0.625, 0.1919], ["Si", 0.0027, 0.25, 0.1535], ["Ge", 0.2472, 0.0, 0.1535], ["Si", 0.0027, 0.75, 0.1535], ["Ge", 0.2472, 0.5, 0.1535], ["Si", 0.5027, 0.25, 0.1535], ["Ge", 0.7472, 0.0, 0.1535], ["Si", 0.5027, 0.75, 0.1535], ["Ge", 0.7472, 0.5, 0.1535], ["Si", 0.1223, 0.125, 0.1151], ["Ge", 0.3778, 0.375, 0.1151], ["Si", 0.1223, 0.625, 0.1151], ["Ge", 0.3778, 0.875, 0.1151], ["Si", 0.6223, 0.125, 0.1151], ["Ge", 0.8778, 0.375, 0.1151], ["Si", 0.6223, 0.625, 0.1151], ["Ge", 0.8778, 0.875, 0.1151], ["Si", 0.0054, 0.0019, 0.0753], ["Ge", 0.2454, 0.2489, 0.074], ["Si", 0.0022, 0.5077, 0.0757], ["Ge", 0.2475, 0.7483, 0.0763], ["Si", 0.4994, 0.0069, 0.0761], ["Ge", 0.7479, 0.2456, 0.0771], ["Si", 0.5012, 0.5043, 0.0781], ["Ge", 0.7495, 0.7469, 0.0774], ["Si", 0.1197, 0.3846, 0.0366], ["Ge", 0.3799, 0.1291, 0.0334], ["Si", 0.1074, 0.8569, 0.039], ["Ge", 0.3936, 0.6357, 0.0377], ["Si", 0.6126, 0.3692, 0.0431], ["Ge", 0.8835, 0.1363, 0.0359], ["Si", 0.6218, 0.8736, 0.0422], ["Ge", 0.8907, 0.6445, 0.0359], ["Si", 0.9695, 0.2972, 0.9977], ["Ge", 0.2573, 0.9652, 0.0044], ["Si", 0.9307, 0.7664, 0.9782], ["Ge", 0.2761, 0.4946, 0.0021], ["Si", 0.482, 0.2882, 0.997], ["Ge", 0.7621, 0.9823, 0.0051], ["Si", 0.4917, 0.7846, 0.9976], ["Ge", 0.7474, 0.4959, 0.0107], ["O", 0.3524, 0.198, 0.6211], ["O", 0.9223, 0.1152, 0.6657], ["O", 0.0119, 0.5267, 0.9328], ["O", 0.9631, 0.5395, 0.5585], ["O", 0.3955, 0.6753, 0.6797], ["Nb", 0.6091, 0.2268, 0.9108], ["O", 0.9224, 0.9165, 0.8335], ["O", 0.2057, 0.5661, 0.812], ["O", 0.887, 0.4317, 0.6915], ["O", 0.8231, 0.6991, 0.957], ["Nb", 0.0976, 0.8682, 0.4663], ["O", 0.3625, 0.3753, 0.6687], ["O", 0.1883, 0.9972, 0.9606], ["O", 0.246, 0.574, 0.9595], ["O", 0.7135, 0.5009, 0.8345], ["O", 0.7677, 0.5657, 0.4809], ["O", 0.0811, 0.1947, 0.8515], ["O", 0.7867, 0.5118, 0.9125], ["O", 0.159, 0.017, 0.5774], ["Nb", 0.6801, 0.3968, 0.6156], ["O", 0.7757, 0.268, 0.9229], ["O", 0.4403, 0.731, 0.7594], ["Nb", 0.3689, 0.0473, 0.7334], ["Nb", 0.5909, 0.3296, 0.7545], ["O", 0.807, 0.1367, 0.8384], ["O", 0.9465, 0.3681, 0.8766], ["O", 0.9667, 0.6045, 0.8319], ["O", 0.7864, 0.5285, 0.6196], ["B", 0.2208, 0.9058, 0.5828], ["Nb", 0.4546, 0.5103, 0.681], ["O", 0.7136, 0.2982, 0.4273], ["O", 0.1338, 0.0133, 0.6613], ["O", 0.9781, 0.9083, 0.5139], ["O", 0.0056, 0.7062, 0.4759], ["O", 0.1135, 0.8194, 0.8003], ["Nb", 0.3218, 0.7241, 0.7249], ["O", 0.6592, 0.9985, 0.9679], ["O", 0.6275, 0.3741, 0.482], ["O", 0.3425, 0.519, 0.7292], ["O", 0.4667, 0.2108, 0.722], ["O", 0.5825, 0.3429, 0.8763], ["Nb", 0.6838, 0.6342, 0.9311], ["O", 0.2056, 0.9408, 0.4912], ["O", 0.8196, 0.746, 0.4206], ["O", 0.37, 0.4872, 0.8475], ["O", 0.3768, 0.8692, 0.9876], ["O", 0.0273, 0.956, 0.7329], ["Nb", 0.006, 0.9094, 0.5624], ["Nb", 0.1407, 0.6227, 0.9228], ["O", 0.7504, 0.3701, 0.75], ["O", 0.1982, 0.3261, 0.7832], ["O", 0.391, 0.8993, 0.8313], ["O", 0.5329, 0.4034, 0.7944], ["O", 0.3811, 0.0622, 0.6745], ["Nb", 0.6172, 0.9193, 0.922], ["O", 0.3114, 0.9216, 0.6075], ["O", 0.0144, 0.9655, 0.4288], ["O", 0.9474, 0.5064, 0.4197], ["Nb", 0.0547, 0.0937, 0.7058], ["O", 0.6481, 0.5423, 0.9745], ["O", 0.5345, 0.4226, 0.4243], ["O", 0.9929, 0.0049, 0.8991], ["Nb", 0.0642, 0.6683, 0.792], ["O", 0.6019, 0.1018, 0.3983], ["Nb", 0.8989, 0.3827, 0.9253], ["O", 0.1978, 0.7905, 0.4312], ["O", 0.8569, 0.3937, 0.9871], ["O", 0.1284, 0.389, 0.7112], ["O", 0.5646, 0.7637, 0.9589], ["O", 0.4458, 0.157, 0.9048], ["O", 0.633, 0.4047, 0.5673], ["Nb", 0.8842, 0.6285, 0.452], ["O", 0.6985, 0.7904, 0.9017], ["O", 0.4851, 0.9656, 0.759], ["O", 0.9098, 0.7917, 0.5848], ["Nb", 0.8761, 0.4618, 0.8372], ["O", 0.9089, 0.3649, 0.8004], ["B", 0.2557, 0.5333, 0.8454], ["Nb", 0.1878, 0.1807, 0.8086], ["O", 0.1742, 0.6616, 0.744], ["O", 0.1283, 0.6181, 0.3865], ["O", 0.808, 0.9931, 0.7728], ["O", 0.5627, 0.2609, 0.9609], ["O", 0.5631, 0.5784, 0.8951], ["O", 0.7263, 0.6271, 0.5485], ["O", 0.5238, 0.6668, 0.8258], ["Nb", 0.4445, 0.2241, 0.6657], ["O", 0.1325, 0.1321, 0.3915], ["O", 0.3735, 0.3781, 0.9855], ["O", 0.6462, 0.8898, 0.8127], ["O", 0.5557, 0.5004, 0.6393], ["O", 0.0095, 0.2783, 0.9548], ["O", 0.2961, 0.8884, 0.7196], ["Nb", 0.5408, 0.5095, 0.8482], ["O", 0.9211, 0.0465, 0.5842], ["O", 0.0471, 0.0655, 0.8], ["O", 0.1938, 0.5473, 0.8785], ["O", 0.2817, 0.0761, 0.7773], ["Nb", 0.2396, 0.0716, 0.6269], ["O", 0.8196, 0.2886, 0.6114], ["Nb", 0.9415, 0.1713, 0.6191], ["O", 0.6692, 0.0648, 0.8988], ["Nb", 0.9611, 0.0722, 0.8504], ["O", 0.1563, 0.8128, 0.5694], ["O", 0.9669, 0.2173, 0.7316], ["O", 0.0523, 0.7651, 0.953], ["Nb", 0.921, 0.3825, 0.7351], ["O", 0.5641, 0.4457, 0.7133], ["O", 0.5084, 0.5762, 0.5125], ["Nb", 0.6862, 0.0616, 0.8076], ["Nb", 0.4026, 0.0547, 0.8669], ["O", 0.5436, 0.0869, 0.8369], ["O", 0.2367, 0.0059, 0.8836], ["O", 0.4207, 0.9151, 0.4053], ["Nb", 0.1369, 0.9299, 0.9159], ["O", 0.5931, 0.2609, 0.6449], ["O", 0.9233, 0.7471, 0.7696], ["O", 0.6372, 0.1711, 0.7729], ["O", 0.1784, 0.7764, 0.8981], ["B", 0.6249, 0.3631, 0.4448], ["Nb", 0.953, 0.9104, 0.78], ["Nb", 0.4977, 0.8208, 0.8031], ["O", 0.8899, 0.9044, 0.9855], ["O", 0.4672, 0.9228, 0.9015], ["Nb", 0.64, 0.5028, 0.5186], ["O", 0.0214, 0.5128, 0.7599], ["Nb", 0.1925, 0.4635, 0.7486], ["Nb", 0.8559, 0.6244, 0.5802], ["O", 0.2047, 0.1445, 0.7163], ["O", 0.6424, 0.6072, 0.3943], ["O", 0.3175, 0.1811, 0.8406], ["O", 0.1042, 0.2019, 0.6174]]}, "structure_after_r2scan": {"lattice_angstrom": [[11.106, 0.0, 0.0], [0.0, 11.106, 0.0], [0.0, 0.0, 36.178]], "sites_fractional": [["Si", 0.0325, 0.0162, 0.387], ["Ge", 0.224, 0.2245, 0.3688], ["Si", 0.0292, 0.5398, 0.3814], ["Ge", 0.2694, 0.7805, 0.3877], ["Si", 0.495, 0.9869, 0.3789], ["Ge", 0.6885, 0.2088, 0.3854], ["Si", 0.5388, 0.5035, 0.3851], ["Ge", 0.7357, 0.7223, 0.3776], ["Si", 0.1122, 0.3825, 0.3451], ["Ge", 0.3843, 0.1177, 0.3402], ["Si", 0.1262, 0.8755, 0.3466], ["Ge", 0.3831, 0.6223, 0.3537], ["Si", 0.618, 0.3647, 0.343], ["Ge", 0.8697, 0.1175, 0.354], ["Si", 0.6213, 0.8682, 0.3435], ["Ge", 0.8829, 0.6204, 0.3408], ["Si", 0.9918, 0.2434, 0.3095], ["Ge", 0.2404, 0.9964, 0.3053], ["Si", 0.0054, 0.7538, 0.3063], ["Ge", 0.2519, 0.5046, 0.3096], ["Si", 0.4998, 0.2508, 0.304], ["Ge", 0.7499, 0.9986, 0.3084], ["Si", 0.4985, 0.7412, 0.308], ["Ge", 0.7465, 0.4937, 0.306], ["Si", 0.1223, 0.125, 0.2686], ["Ge", 0.3778, 0.375, 0.2686], ["Si", 0.1223, 0.625, 0.2686], ["Ge", 0.3778, 0.875, 0.2686], ["Si", 0.6223, 0.125, 0.2686], ["Ge", 0.8778, 0.375, 0.2686], ["Si", 0.6223, 0.625, 0.2686], ["Ge", 0.8778, 0.875, 0.2686], ["Si", 0.0027, 0.0, 0.2302], ["Ge", 0.2472, 0.25, 0.2302], ["Si", 0.0027, 0.5, 0.2302], ["Ge", 0.2472, 0.75, 0.2302], ["Si", 0.5027, 0.0, 0.2302], ["Ge", 0.7472, 0.25, 0.2302], ["Si", 0.5027, 0.5, 0.2302], ["Ge", 0.7472, 0.75, 0.2302], ["Si", 0.1223, 0.375, 0.1919], ["Ge", 0.3778, 0.125, 0.1919], ["Si", 0.1223, 0.875, 0.1919], ["Ge", 0.3778, 0.625, 0.1919], ["Si", 0.6223, 0.375, 0.1919], ["Ge", 0.8778, 0.125, 0.1919], ["Si", 0.6223, 0.875, 0.1919], ["Ge", 0.8778, 0.625, 0.1919], ["Si", 0.0027, 0.25, 0.1535], ["Ge", 0.2472, 0.0, 0.1535], ["Si", 0.0027, 0.75, 0.1535], ["Ge", 0.2472, 0.5, 0.1535], ["Si", 0.5027, 0.25, 0.1535], ["Ge", 0.7472, 0.0, 0.1535], ["Si", 0.5027, 0.75, 0.1535], ["Ge", 0.7472, 0.5, 0.1535], ["Si", 0.1223, 0.125, 0.1151], ["Ge", 0.3778, 0.375, 0.1151], ["Si", 0.1223, 0.625, 0.1151], ["Ge", 0.3778, 0.875, 0.1151], ["Si", 0.6223, 0.125, 0.1151], ["Ge", 0.8778, 0.375, 0.1151], ["Si", 0.6223, 0.625, 0.1151], ["Ge", 0.8778, 0.875, 0.1151], ["Si", 0.0078, 0.999, 0.0754], ["Ge", 0.2453, 0.2482, 0.0746], ["Si", 0.0017, 0.5067, 0.0753], ["Ge", 0.2484, 0.7488, 0.0766], ["Si", 0.4993, 0.0057, 0.0766], ["Ge", 0.7479, 0.2456, 0.0772], ["Si", 0.5021, 0.5018, 0.0779], ["Ge", 0.7505, 0.7452, 0.0779], ["Si", 0.118, 0.3806, 0.0362], ["Ge", 0.3755, 0.1239, 0.0337], ["Si", 0.1049, 0.8504, 0.0382], ["Ge", 0.3919, 0.6327, 0.0375], ["Si", 0.6103, 0.3646, 0.0419], ["Ge", 0.8824, 0.1315, 0.0362], ["Si", 0.6203, 0.8702, 0.0433], ["Ge", 0.8839, 0.6379, 0.0351], ["Si", 0.9672, 0.2907, 0.9985], ["Ge", 0.2567, 0.9582, 0.0057], ["Si", 0.9299, 0.7573, 0.9802], ["Ge", 0.2742, 0.4899, 0.0028], ["Si", 0.475, 0.2794, 0.9986], ["Ge", 0.7624, 0.9755, 0.007], ["Si", 0.4925, 0.7816, 0.9985], ["Ge", 0.7427, 0.4896, 0.0093], ["O", 0.3152, 0.1705, 0.6246], ["O", 0.8748, 0.0684, 0.6669], ["O", 0.0109, 0.5147, 0.9339], ["O", 0.9531, 0.5203, 0.5543], ["O", 0.3829, 0.6581, 0.6775], ["Nb", 0.5963, 0.2194, 0.9113], ["O", 0.9135, 0.9071, 0.8318], ["O", 0.1968, 0.5593, 0.8115], ["O", 0.8802, 0.4347, 0.6948], ["O", 0.8268, 0.6902, 0.9555], ["Nb", 0.1033, 0.8753, 0.4655], ["O", 0.3526, 0.3653, 0.6671], ["O", 0.1829, 0.9865, 0.9613], ["O", 0.2456, 0.5676, 0.9591], ["O", 0.7076, 0.4884, 0.8324], ["O", 0.7693, 0.5681, 0.4817], ["O", 0.0831, 0.1768, 0.8508], ["O", 0.7993, 0.516, 0.904], ["O", 0.1713, 0.9977, 0.5877], ["Nb", 0.6717, 0.3883, 0.6124], ["O", 0.7571, 0.2835, 0.9242], ["O", 0.4284, 0.7238, 0.7565], ["Nb", 0.3602, 0.035, 0.7295], ["Nb", 0.5843, 0.3117, 0.7527], ["O", 0.8015, 0.1247, 0.8383], ["O", 0.9427, 0.3489, 0.8771], ["O", 0.9572, 0.5954, 0.832], ["O", 0.785, 0.511, 0.6176], ["B", 0.2305, 0.8849, 0.5901], ["Nb", 0.4475, 0.4961, 0.6795], ["O", 0.6916, 0.2845, 0.4288], ["O", 0.0849, 0.9589, 0.6552], ["O", 0.9983, 0.9011, 0.5162], ["O", 0.0053, 0.7121, 0.475], ["O", 0.1054, 0.8121, 0.7992], ["Nb", 0.3101, 0.7118, 0.7221], ["O", 0.6582, 0.9917, 0.9697], ["O", 0.6147, 0.3829, 0.4809], ["O", 0.3318, 0.509, 0.7288], ["O", 0.4527, 0.1962, 0.7188], ["O", 0.5706, 0.3342, 0.874], ["Nb", 0.6959, 0.6255, 0.9274], ["O", 0.2033, 0.9695, 0.4865], ["O", 0.8143, 0.7484, 0.4209], ["O", 0.364, 0.483, 0.8467], ["O", 0.3787, 0.8667, 0.9878], ["O", 0.0201, 0.952, 0.7301], ["Nb", 0.0229, 0.8948, 0.5646], ["Nb", 0.1387, 0.6134, 0.9228], ["O", 0.7465, 0.3402, 0.7483], ["O", 0.1963, 0.3241, 0.7874], ["O", 0.3923, 0.8759, 0.833], ["O", 0.5296, 0.387, 0.7927], ["O", 0.3991, 0.0319, 0.6726], ["Nb", 0.6158, 0.9092, 0.9254], ["O", 0.307, 0.8798, 0.6198], ["O", 0.0098, 0.9597, 0.4277], ["O", 0.9532, 0.5144, 0.42], ["Nb", 0.0288, 0.0746, 0.6957], ["O", 0.6573, 0.5268, 0.9684], ["O", 0.522, 0.4233, 0.4228], ["O", 0.9877, 0.9914, 0.8985], ["Nb", 0.0508, 0.662, 0.7914], ["O", 0.5839, 0.0878, 0.3985], ["Nb", 0.8988, 0.3731, 0.9255], ["O", 0.2099, 0.7957, 0.4332], ["O", 0.859, 0.3902, 0.9879], ["O", 0.1195, 0.3733, 0.7161], ["O", 0.5676, 0.7591, 0.9599], ["O", 0.4344, 0.1516, 0.8996], ["O", 0.6273, 0.4049, 0.5645], ["Nb", 0.885, 0.6335, 0.452], ["O", 0.7005, 0.7897, 0.9017], ["O", 0.4611, 0.9567, 0.7594], ["O", 0.9294, 0.7705, 0.585], ["Nb", 0.8687, 0.4522, 0.8392], ["O", 0.9034, 0.3595, 0.8011], ["B", 0.2486, 0.5269, 0.8446], ["Nb", 0.1787, 0.1691, 0.8061], ["O", 0.1644, 0.6522, 0.744], ["O", 0.1365, 0.6318, 0.3846], ["O", 0.8047, 0.9877, 0.7706], ["O", 0.5452, 0.2398, 0.961], ["O", 0.5652, 0.5733, 0.8922], ["O", 0.7248, 0.6292, 0.5498], ["O", 0.5238, 0.6501, 0.822], ["Nb", 0.4274, 0.2085, 0.6616], ["O", 0.1315, 0.1248, 0.3935], ["O", 0.3719, 0.3741, 0.9861], ["O", 0.6416, 0.8735, 0.8062], ["O", 0.5517, 0.4895, 0.639], ["O", 0.0013, 0.2653, 0.9549], ["O", 0.285, 0.8742, 0.7145], ["Nb", 0.5371, 0.4913, 0.8483], ["O", 0.9291, 0.0303, 0.5834], ["O", 0.0365, 0.0555, 0.7989], ["O", 0.187, 0.5377, 0.8779], ["O", 0.2422, 0.0851, 0.7627], ["Nb", 0.2354, 0.0239, 0.6424], ["O", 0.7948, 0.2643, 0.6124], ["Nb", 0.9106, 0.1418, 0.6221], ["O", 0.6618, 0.0656, 0.9027], ["Nb", 0.9547, 0.0589, 0.8497], ["O", 0.1764, 0.8014, 0.5687], ["O", 0.9664, 0.2032, 0.7245], ["O", 0.0499, 0.7573, 0.9531], ["Nb", 0.9205, 0.3698, 0.7355], ["O", 0.5526, 0.4316, 0.7135], ["O", 0.5106, 0.5925, 0.5104], ["Nb", 0.6776, 0.0475, 0.8076], ["Nb", 0.3934, 0.0286, 0.8677], ["O", 0.5481, 0.0592, 0.8396], ["O", 0.2325, 0.9919, 0.8858], ["O", 0.3945, 0.9022, 0.3977], ["Nb", 0.1273, 0.9156, 0.9183], ["O", 0.5677, 0.2507, 0.6392], ["O", 0.9149, 0.7408, 0.768], ["O", 0.6169, 0.1513, 0.7733], ["O", 0.1774, 0.7663, 0.8987], ["B", 0.6092, 0.3623, 0.444], ["Nb", 0.9464, 0.9068, 0.7769], ["Nb", 0.4933, 0.7997, 0.8016], ["O", 0.8845, 0.8953, 0.9853], ["O", 0.4651, 0.9153, 0.9047], ["Nb", 0.6373, 0.5108, 0.5166], ["O", 0.0131, 0.5043, 0.7611], ["Nb", 0.1871, 0.4577, 0.7514], ["Nb", 0.8581, 0.6115, 0.5789], ["O", 0.2012, 0.1091, 0.6919], ["O", 0.6406, 0.6037, 0.3948], ["O", 0.3172, 0.1353, 0.8312], ["O", 0.056, 0.1905, 0.637]]}, "definitions": "The barrier for holes is the channel's valence edge less the insulator's, and that for electrons is the insulator's conduction edge less the channel's. By our own rule, the glass's valence edge passes over one filled level for every 20 anions, which in oxides usually puts it 0.2 to 0.7 eV under the highest, and with nitrogen can put it further. Its conduction edge passes over up to as many empty levels that are spread over fewer than ten atoms.", "notes_on_the_results": {"why_null": "Most of this design's stacks have no gap, so charge can cross their interfaces and pin the line-up. The mean barriers are left null, as are those of each stack with no gap."}, "run_times": ["r²SCAN and HSE06 on the channel's crystal in our DFT code (8 atoms): 40 s on 16 vCPUs (AMD EPYC).", "melt, quench and vibrations of the glass with PET-MAD, 6 runs (102 atoms): 2,247 to 5,126 s each on 4 vCPUs (AMD EPYC).", "r²SCAN relaxation of the glass in our DFT code, 6 runs (102 atoms): 232 to 1,225 s each on 16 vCPUs (AMD EPYC, Intel Xeon).", "levels of the glass in our DFT code, once with HSE06 and twice with dielectric-dependent PBE0, 6 runs (102 atoms): 323 to 608 s each on 16 vCPUs (AMD EPYC, Intel Xeon).", "melt and quench of the insulator on the channel with PET-MAD, 10 runs (220 atoms): 597 to 1,780 s each on 16 vCPUs (AMD EPYC, Intel Xeon).", "r²SCAN relaxation of the stack in our DFT code, 10 runs (220 atoms): 299 to 1,077 s each on 16 vCPUs (AMD EPYC, Intel Xeon)."]}